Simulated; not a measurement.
{"formula": "Mg3Sb2", "space_group": "P-3m1", "property": "point defect", "of": {"defect": "Zn on Mg's site", "site": ["Mg", "2d", "1/3", "2/3", 0.3666]}, "method": {"name": "HSE06 supercell at one k-point, with the atoms held where r²SCAN+rVV10 left them after a search in PBEsol, and corrected for its size", "program": "VASP 6.6.1, with our DFT code for the band gap and the permittivities, and pydefect 0.10.1 for the correction", "known_error": "This sort of defect wasn't checked systematically, but donors' levels deeper than 0.1 eV were 0.3 eV from measured ones on average, and anion vacancies' 0.5 eV."}, "notes": ["Charges from +2 to −2 were calculated, in a supercell of 50 atoms whose images lie 10.7 Å apart. There, at one mean-value k-point, away from Γ, VASP relaxed 16 defect structures with PBEsol, and then, with r²SCAN+rVV10, the best at each charge that the defect held. A relaxation stops, often at its first step in the second functional, once it is predicted to gain under 4 meV more in the first or 8 meV in the second, and that gain is counted. One that runs out of steps may have up to 50 meV left. The size correction (after Kumagai and Oba) uses a static permittivity of 25 to 27 by axis. Of two sites it is on the one that is lowest at a charge of 0, by 0.89 eV in PBEsol. Its other charges were started only there, and on another site its levels may differ.", "An electron that might trap itself beside it wasn't sought. Only the nearest neighbours are listed, so longer bonds may be left out.", "The remaining notes are on the crystal's structure and ground state.", "A real form can lie above another if it is made at high pressure or temperature. DFT can also misrank two forms, as r²SCAN puts rutile above anatase, and hcp Co above bcc.", "Without spin–orbit coupling, a narrow gap in r²SCAN+rVV10 of a compound of Sb, Te, Hg or Tl can be too wide as well as too narrow.", "With spin–orbit coupling a gap in r²SCAN+rVV10 is usually too narrow, so it needn't be nearer the real one than the gap without."], "caution": "The crystal's structure or ground state is in some doubt; see the notes after the results.", "values": {"host_band_gap_eV": 0.62, "stable_charges": [0], "transition_levels": []}, "structure": {"cell": {"a": 4.554, "c": 7.216}, "sites": [["Mg", "1a", 0, 0, 0], ["Mg", "2d", "1/3", "2/3", 0.3666], ["Sb", "2d", "1/3", "2/3", 0.7721]], "relaxed_in": "r²SCAN+rVV10", "starting_structure": "a measured one from the Crystallography Open Database"}, "ground_state": {"method": "r²SCAN+rVV10", "program": "our DFT code", "energy_above_hull_meV_per_atom": 7, "magnetic_order": "none"}, "notes_on_the_results": {"notes": ["VASP then ran HSE06 on one of the defect's structures and on the perfect cell, with the atoms held. Those are the states that were stable in r²SCAN or might become so, and the hybrid hasn't tested any other charge. The valence-band top is the perfect cell's highest level, moved by r²SCAN's step from its k-point to the true top, and the gap of 0.6 eV is HSE06's by our DFT code. These values leave out spin–orbit coupling, which narrows the ground state's gap by 0.12 eV.", "The defect is neutral at every Fermi level, with no level found in the gap. No positive state was found to be stable in the gap. No negative state was found to be stable in the gap.", "Counting from the valence-band top, the study from r²SCAN+rVV10's energies, in the same gap, has no level in the gap.", "At a charge of 0, it has 4 Sb at 2.74 to 2.79 Å and 3 Mg at 3.06 to 3.09 Å, where Mg had 4 Sb at 2.81 to 2.93 Å and 3 Mg at 3.26 Å.", "The remaining notes are on the crystal's structure and ground state.", "The crystal lies 7 meV per atom above another structure of this formula, one from the Materials Project in space group Ia-3."]}, "run_times": {"this_property": ["Our DFT code, r²SCAN single point, 2 runs (5 atoms): 3 s (100 k-points) and 4 s (320 k-points) on 4 vCPUs (AMD EPYC).", "Our DFT code, r²SCAN single point with band energies, 4 runs (5 atoms): from 4 s (240 k-points, bands at 12 k-points) to 7 s (240 k-points, bands at 118 k-points) on 4 vCPUs (AMD EPYC), summing to 23 s.", "Our DFT code, HSE06 single point with band energies (5 atoms, 144 k-points, bands at 2 k-points): 33 s on 16 vCPUs (AMD EPYC).", "Our DFT code, r²SCAN DFPT Γ-point phonons, permittivity and Born charges with their ground state (5 atoms, 144 k-points, 1,152-point k-mesh for the density and further k-points of its own for the field's response): 46 s on 16 vCPUs (AMD EPYC).", "pydefect, finite-size charge corrections, 12 runs: 1 to 3 s each on 4 vCPUs (AMD EPYC), summing to 27 s.", "Its runs, timed or not, include those on the perfect crystal, and the semilocal search for the defect's structures."]}}